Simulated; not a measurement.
{"material": "amorphous SiO₂/largely crystalline HfO₂ with an oxide layer of 50% Ta and 50% V", "family": "dipole layers between amorphous silica and largely crystalline hafnia", "design": {"dopant": "Ta", "codopant": "V", "share": 50}, "added_cations_1e14_per_cm2": {"Ta": 3.63, "V": 3.63}, "method": "Learned potentials made this structure. NEP89 quenched the two films, and PET-MAD relaxed them, and then, with every mass set to 25 u, melted the middle of the stack at 5000 K, held it at 3200 K for 4.5 ps, cooled it to 1400 K in 9 ps and then to 100 K, and relaxed it. r²SCAN at 500 eV (PAW, Γ point, dipole correction) then relaxed it for up to 12 steps, towards 0.12 eV/Å. Atoms tagged 0 stayed where the potentials put them, and those tagged 2 moved as one body. The undoped stacks' and crystalline oxides' values were calculated beforehand in the DFT code, with the same PAW files. A threshold shift is the vacuum step of a blank, which is the same stack with a layer of HfO₂, less this stack's.", "check_against_measurements": "This method missed its check: for six elements, differences between mean shifts were 0.32 V off, where 0.25 was allowed and predicting no change gives 0.44. That supports a large change's direction, and not its size. The other quantities are unchecked. No measured shift was compared for V.", "limits": "There is no silicon channel, gate metal or fixed charge, and the layer was put at the interface by hand. The potentials have no explicit long-range electrostatics. PET-MAD's energies favour large dipoles more than r²SCAN's do, so it probably exaggerates differences between layers. The slab's free faces can set its gap. The melt's height is fixed by an assumed volume for each oxide, which the added thickness mostly repeats.", "note": "This is one small glass. Its step scatters from glass to glass by 0.6 to 1.2 V, depending on the layer, so only the mean of many is a prediction. A state's shares are as the DFT code divides it among the atoms, and another division would give other shares.", "zero_of_the_shifts": "The blank only adds HfO₂ to HfO₂, which should shift nothing, yet its vacuum step lies 0.26 ± 0.05 V from that of the stack with no layer, for an unknown cause. So the zero of these shifts is unsure by about that much, and those from the blank were mostly more negative than the measured ones.", "threshold_shift_of_all_cells_V": {"mean": -0.324, "standard_error": 0.056, "cells": 124, "mean_from_the_stack_with_no_layer": -0.07}, "r2SCAN": {"vacuum_step_hafnia_less_silica_eV": -1.988, "slab_gap_eV": 2.236, "highest_filled_state_shares": {"O": 0.96, "Si": 0.0, "Hf": 0.04, "V": 0.0, "Ta": 0.0}, "lowest_empty_state_shares": {"O": 0.26, "Si": 0.0, "Hf": 0.01, "V": 0.71, "Ta": 0.01}, "threshold_shift_V": 0.396, "largest_force_left_eV_per_angstrom": 0.084, "dopants": {"Ta": {"effective_coordination_number": 5.14, "oxygen_bond_angstrom": 1.947, "share_of_its_oxygens_on_Si": 0.11, "share_of_its_oxygens_on_Hf": 0.53}, "V": {"effective_coordination_number": 3.95, "oxygen_bond_angstrom": 1.702, "share_of_its_oxygens_on_Si": 0.07, "share_of_its_oxygens_on_Hf": 0.43}}, "Si_O_Si_bridges": 47, "oxygens_on_one_Si": 3, "O_O_bonds": 0}, "structure_from_the_learned_potentials": {"cell_angstrom": [10.5, 10.5, 30.0], "elements": "O O O Si O Si O Si O O O Si Si O Si O Si O O Si O O O Si Si O O O Si Si O Si O Si O Si O Si O Si O O Si O Si O O O O Si O O O O O O O O O O Si O Si O Si O O O O O Si O O O O O Hf O Hf Hf Hf Hf O O O O Hf O O Hf O O Hf O O Hf O O Hf O O O Hf O O O O Hf O Hf Hf O O O Hf O Hf O Hf O Hf O O Hf O O O O O O O O O O Hf Hf O Hf O Hf O O Hf O O O O O V O O O O O V Ta V Ta O O O O O V Ta O Ta O O O O O", "tags": "0001011001011100000101101101110001101010100110110100101011000011010100011111211122112121222222122211211121212212221112121112222121121121221221121111111111111111111111111111", "positions_angstrom": [[5.747, 2.725, 7.693], [1.735, 3.892, 5.724], [0.318, 4.396, 7.871], [6.322, 3.013, 9.175], [6.294, 5.914, 7.553], [4.536, 2.868, 11.388], [1.833, 3.755, 9.875], [0.259, 4.372, 6.244], [9.318, 0.576, 5.463], [8.098, 5.909, 12.014], [5.131, 6.697, 5.457], [10.024, 8.476, 11.402], [0.765, 4.844, 9.378], [0.86, 2.084, 11.578], [8.843, 1.992, 6.123], [10.344, 5.91, 5.84], [7.461, 5.685, 8.655], [9.013, 8.357, 6.103], [1.593, 8.544, 7.827], [5.507, 9.104, 11.778], [6.5, 4.325, 5.502], [5.32, 9.007, 10.165], [10.394, 9.967, 12.004], [5.953, 2.95, 6.104], [1.556, 7.86, 9.265], [6.218, 7.704, 12.187], [3.918, 0.04, 8.69], [10.184, 4.992, 10.638], [9.683, 5.606, 12.092], [4.14, 8.951, 9.07], [9.634, 3.344, 5.633], [9.035, 6.769, 6.305], [1.346, 0.962, 8.495], [2.205, 2.775, 11.097], [5.797, 2.319, 12.259], [6.416, 5.857, 5.924], [0.27, 8.427, 10.0], [2.049, 9.017, 6.344], [6.837, 1.683, 9.962], [10.226, 0.905, 8.526], [6.97, 6.604, 9.857], [4.352, 7.884, 7.796], [3.193, 3.701, 6.452], [1.508, 6.263, 9.202], [7.418, 7.156, 11.285], [0.735, 9.336, 5.487], [2.911, 8.365, 9.973], [1.832, 9.612, 13.778], [9.304, 1.963, 7.692], [6.959, 1.352, 11.569], [8.743, 6.346, 7.877], [9.842, 10.011, 7.799], [3.26, 3.639, 12.119], [4.4, 3.028, 5.539], [8.447, 8.397, 11.112], [3.531, 5.275, 6.933], [5.188, 3.688, 10.136], [2.621, 0.177, 17.786], [7.236, 1.981, 5.788], [2.794, 10.474, 6.452], [9.833, 9.723, 6.199], [7.792, 6.409, 5.349], [10.028, 1.108, 11.664], [8.481, 1.577, 12.077], [3.943, 6.858, 6.56], [9.751, 0.944, 10.045], [7.516, 4.09, 8.972], [10.411, 7.104, 12.242], [2.828, 7.73, 5.746], [3.059, 2.506, 7.575], [2.815, 0.906, 7.804], [6.484, 10.369, 11.996], [2.214, 8.286, 21.057], [4.648, 7.051, 14.802], [9.098, 5.193, 17.266], [7.5, 2.602, 18.596], [0.502, 5.641, 24.22], [3.466, 1.76, 10.743], [9.033, 4.298, 19.117], [0.545, 2.142, 20.363], [2.253, 8.306, 23.116], [7.501, 5.642, 24.22], [7.183, 5.161, 19.977], [9.575, 6.692, 15.107], [7.503, 6.894, 22.637], [4.467, 10.328, 19.627], [9.251, 8.305, 23.119], [5.756, 0.294, 17.32], [7.5, 4.17, 22.833], [5.749, 3.054, 23.122], [0.501, 9.42, 22.833], [9.25, 4.494, 24.648], [7.503, 0.39, 24.226], [7.499, 1.644, 22.645], [3.471, 8.012, 18.624], [0.502, 0.389, 24.227], [5.756, 9.742, 24.648], [2.252, 4.492, 24.65], [3.965, 3.362, 16.846], [2.33, 2.901, 21.022], [7.504, 9.423, 22.829], [5.842, 7.914, 20.895], [7.748, 7.108, 20.486], [3.645, 9.311, 15.892], [5.746, 1.686, 24.599], [3.215, 5.019, 16.015], [2.25, 6.934, 24.588], [0.518, 9.429, 20.55], [5.751, 6.937, 24.59], [4.0, 5.642, 24.218], [5.467, 4.237, 19.518], [3.998, 4.169, 22.83], [9.249, 9.741, 24.651], [9.253, 1.684, 24.599], [7.354, 9.397, 17.636], [9.23, 8.369, 21.063], [9.97, 7.127, 18.076], [2.249, 1.682, 24.601], [5.855, 6.5, 16.196], [5.749, 4.496, 24.644], [3.745, 1.494, 20.484], [0.439, 8.625, 18.831], [9.647, 0.546, 20.58], [2.249, 3.052, 23.125], [0.501, 6.893, 22.635], [4.002, 6.894, 22.635], [2.254, 9.74, 24.646], [9.073, 2.985, 20.881], [9.254, 6.935, 24.592], [0.352, 3.71, 19.156], [1.203, 6.535, 17.161], [0.501, 1.642, 22.643], [4.162, 5.486, 20.134], [7.385, 10.322, 19.372], [9.249, 3.054, 23.124], [3.935, 7.392, 20.456], [3.998, 1.643, 22.643], [5.754, 8.306, 23.116], [5.382, 4.878, 17.537], [4.004, 0.389, 24.226], [4.006, 9.422, 22.832], [1.882, 0.502, 20.419], [7.769, 1.36, 20.494], [0.501, 4.169, 22.833], [7.151, 8.073, 15.489], [7.943, 7.654, 18.565], [9.661, 4.644, 13.406], [8.092, 0.422, 16.443], [8.817, 8.165, 15.254], [0.346, 1.385, 18.307], [10.441, 1.294, 13.56], [8.314, 2.983, 15.801], [0.535, 0.109, 15.851], [9.566, 6.1, 19.779], [1.377, 1.052, 17.061], [7.068, 1.891, 16.804], [1.689, 5.766, 15.75], [8.989, 4.687, 15.275], [5.663, 8.189, 17.452], [0.549, 4.55, 15.523], [5.735, 2.58, 20.86], [2.225, 2.413, 16.443], [9.312, 8.7, 16.8], [0.313, 10.308, 14.135], [4.215, 9.553, 17.871], [7.241, 5.41, 15.245], [3.353, 8.4, 14.341], [9.316, 9.304, 14.086], [2.002, 7.004, 14.527], [4.116, 2.744, 18.767], [5.49, 2.529, 15.945], [4.249, 9.123, 12.807]]}, "structure_after_r2SCAN": {"cell_angstrom": [10.5, 10.5, 30.0], "elements": "O O O Si O Si O Si O O O Si Si O Si O Si O O Si O O O Si Si O O O Si Si O Si O Si O Si O Si O Si O O Si O Si O O O O Si O O O O O O O O O O Si O Si O Si O O O O O Si O O O O O Hf O Hf Hf Hf Hf O O O O Hf O O Hf O O Hf O O Hf O O Hf O O O Hf O O O O Hf O Hf Hf O O O Hf O Hf O Hf O Hf O O Hf O O O O O O O O O O Hf Hf O Hf O Hf O O Hf O O O O O V O O O O O V Ta V Ta O O O O O V Ta O Ta O O O O O", "tags": "0001011001011100000101101101110001101010100110110100101011000011010100011111211122112121222222122211211121212212221112121112222121121121221221121111111111111111111111111111", "positions_angstrom": [[5.747, 2.725, 7.693], [1.735, 3.892, 5.724], [0.318, 4.396, 7.871], [6.33, 3.013, 9.167], [6.294, 5.914, 7.553], [4.554, 2.86, 11.375], [1.876, 3.786, 9.854], [0.259, 4.372, 6.244], [9.318, 0.576, 5.463], [8.176, 5.921, 12.058], [5.131, 6.697, 5.457], [10.08, 8.5, 11.412], [0.79, 4.859, 9.364], [0.873, 2.122, 11.521], [8.843, 1.992, 6.123], [10.344, 5.91, 5.84], [7.461, 5.685, 8.655], [9.013, 8.357, 6.103], [1.593, 8.544, 7.827], [5.587, 9.119, 11.738], [6.5, 4.325, 5.502], [5.36, 9.015, 10.137], [10.45, 9.987, 12.025], [5.953, 2.95, 6.104], [1.584, 7.866, 9.262], [6.268, 7.713, 12.17], [3.918, 0.04, 8.69], [10.225, 5.016, 10.638], [9.768, 5.632, 12.101], [4.158, 8.955, 9.062], [9.634, 3.344, 5.633], [9.035, 6.769, 6.305], [1.346, 0.962, 8.495], [2.233, 2.792, 11.065], [5.818, 2.311, 12.241], [6.416, 5.857, 5.924], [0.31, 8.446, 10.006], [2.049, 9.017, 6.344], [6.862, 1.689, 9.949], [10.226, 0.905, 8.526], [7.012, 6.58, 9.887], [4.352, 7.884, 7.796], [3.193, 3.701, 6.452], [1.53, 6.273, 9.184], [7.481, 7.144, 11.302], [0.735, 9.336, 5.487], [2.943, 8.357, 9.972], [1.963, 9.625, 13.822], [9.304, 1.963, 7.692], [7.004, 1.37, 11.551], [8.743, 6.346, 7.877], [9.842, 10.011, 7.799], [3.282, 3.636, 12.1], [4.4, 3.028, 5.539], [8.502, 8.392, 11.131], [3.531, 5.275, 6.933], [5.199, 3.685, 10.127], [2.837, 0.101, 17.809], [7.236, 1.981, 5.788], [2.794, 10.474, 6.452], [9.833, 9.723, 6.199], [7.792, 6.409, 5.349], [10.066, 1.123, 11.659], [8.522, 1.614, 12.073], [3.943, 6.858, 6.56], [9.76, 0.913, 10.049], [7.516, 4.09, 8.972], [10.48, 7.135, 12.256], [2.828, 7.73, 5.746], [3.059, 2.506, 7.575], [2.815, 0.906, 7.804], [6.571, 10.373, 11.962], [2.578, 8.323, 21.113], [4.897, 7.134, 14.825], [9.44, 5.201, 17.301], [7.838, 2.627, 18.654], [0.874, 5.666, 24.276], [3.482, 1.761, 10.718], [9.394, 4.316, 19.163], [0.903, 2.173, 20.422], [2.625, 8.33, 23.172], [7.873, 5.667, 24.276], [7.544, 5.18, 20.031], [9.85, 6.716, 15.118], [7.874, 6.919, 22.693], [4.751, 10.358, 19.649], [9.623, 8.33, 23.174], [6.056, 0.281, 17.391], [7.872, 4.195, 22.888], [6.12, 3.079, 23.178], [0.872, 9.445, 22.889], [9.622, 4.519, 24.704], [7.875, 0.414, 24.282], [7.871, 1.668, 22.701], [3.813, 8.015, 18.679], [0.873, 0.413, 24.283], [6.128, 9.767, 24.704], [2.623, 4.516, 24.706], [4.306, 3.394, 16.918], [2.696, 2.932, 21.074], [7.876, 9.448, 22.885], [6.208, 7.956, 20.947], [8.11, 7.117, 20.548], [3.935, 9.397, 15.887], [6.118, 1.711, 24.655], [3.549, 5.035, 16.021], [2.621, 6.959, 24.644], [0.881, 9.45, 20.602], [6.123, 6.962, 24.646], [4.372, 5.666, 24.274], [5.833, 4.262, 19.571], [4.37, 4.193, 22.886], [9.621, 9.765, 24.707], [9.625, 1.709, 24.655], [7.651, 9.396, 17.704], [9.594, 8.38, 21.118], [10.314, 7.149, 18.121], [2.62, 1.706, 24.657], [6.082, 6.539, 16.221], [6.12, 4.521, 24.7], [4.104, 1.54, 20.547], [0.783, 8.627, 18.891], [10.001, 0.572, 20.659], [2.621, 3.076, 23.181], [0.873, 6.918, 22.691], [4.373, 6.919, 22.691], [2.626, 9.764, 24.702], [9.434, 3.022, 20.932], [9.626, 6.96, 24.648], [0.712, 3.73, 19.198], [1.524, 6.515, 17.187], [0.873, 1.666, 22.699], [4.562, 5.526, 20.202], [7.726, 10.363, 19.426], [9.621, 3.078, 23.18], [4.303, 7.429, 20.518], [4.37, 1.667, 22.699], [6.126, 8.33, 23.172], [5.685, 4.91, 17.599], [4.375, 0.414, 24.282], [4.378, 9.446, 22.888], [2.228, 0.543, 20.449], [8.137, 1.386, 20.554], [0.873, 4.193, 22.889], [7.431, 8.079, 15.556], [8.267, 7.671, 18.633], [9.811, 4.683, 13.425], [8.389, 0.412, 16.508], [9.091, 8.177, 15.32], [0.621, 1.391, 18.38], [10.533, 1.34, 13.526], [8.591, 2.997, 15.857], [0.754, 0.277, 15.847], [9.924, 6.117, 19.812], [1.643, 1.085, 17.122], [7.388, 1.888, 16.883], [2.003, 5.76, 15.764], [9.252, 4.705, 15.324], [5.955, 8.196, 17.485], [0.837, 4.584, 15.479], [6.091, 2.612, 20.927], [2.535, 2.457, 16.611], [9.627, 8.703, 16.856], [0.475, 10.388, 14.159], [4.49, 9.58, 17.904], [7.514, 5.439, 15.332], [3.569, 8.457, 14.369], [9.509, 9.369, 14.178], [2.259, 7.022, 14.566], [4.478, 2.765, 18.829], [5.8, 2.525, 16.03], [4.343, 9.173, 12.781]]}, "run_times": ["melt and quench of 2 cells with the learned potential PET-MAD, 64 runs (172 atoms): 1,992 to 7,139 s each on 4 vCPUs (AMD EPYC, Intel Xeon).", "r²SCAN relaxation, 128 runs (172 atoms): 123 to 1,000 s each on 16 vCPUs (AMD EPYC, Intel Xeon).", "HSE06 single point, 4 runs (172 atoms): 624 to 1,039 s each on 16 vCPUs (AMD EPYC, Intel Xeon)."]}